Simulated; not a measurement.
{"series": "H₂ molecules in amorphous In–Ga oxides", "what_changes": "Ga's share of the cations, and the rate of cooling where the members' names differ in it", "about": "These values are gathered from the members' own records, and the series may have further members that aren't given here. A pair of members is compared in the methods that have both. The methods disagree on it if two put it in opposite orders, each by more than any stated margin, and it's otherwise too close to tell if one is within that margin. Signs are counted likewise. A percentage is null where the mean size is within the margin. Agreement between methods doesn't show that they're right.", "quantities": [{"quantity": "the mean over sites of the formation energy at charge 0, where H₂ stays whole, in eV", "methods_and_checks": ["Plane-wave PAW DFT, in periodic amorphous cells of about 72 metal atoms that a learned potential quenched and r²SCAN relaxed. r²SCAN found the structures, and the hybrids are single points there. DD-PBE0 has 1/ε∞ of exact exchange, and HISS is a double range-separated hybrid. \"HSE06, relaxed\" is no single point, but has each structure converged again in HSE06. At each charge DFT relaxed starting structures about the site, and for a full shell that stayed there a learned potential proposed more. The lowest form at the site was taken, which needn't be the lowest in the cell. Where hops were searched, it then settled, step by step, into any lower minimum that it reaches with its electrons kept, either over less than 0.2 eV or, if that minimum is no hop away, by a way no higher than its lowest hop. Values are for the settled form unless they say otherwise. Only intact H₂ was searched, and a split pair may lie lower. Its turning is treated as a harmonic vibration, which is crude in a wide void. A formation energy has the Fermi level at the conduction edge, counts O from ½O₂ and H from ½H₂ at rest, and has Kumagai and Oba's correction for a charge's images. A level (q/q′) is the Fermi level at which those charges tie. Levels are counted from the same method's conduction edge in the perfect cell, with its atoms at rest, so a negative one is in the gap and a positive one in the band. A site that has no such form, as one that traps nothing, has no value. Two sites of a cell that give the same values, as where they lead to one form, count once. The methods share their sites, so they can agree on a difference that is only the sites' scatter, and the margin is only about one standard error of a difference. From each method's conduction edge, 29 levels lay on average 0.57 eV higher in r²SCAN than in the RPA with G₀W₀'s edge, and 0.40 higher in HSE06 (19 and 14% of G₀W₀'s gap). DD-PBE0's and HISS's differed from the RPA's by 2 and 5% of it (root mean squares), though their gaps are 17% wider. In a larger sample r²SCAN's offset from the RPA was about 60% greater in Ga₂O₃ than in In-rich films, and HSE06's 35% (from seven and eight levels), so both probably understate a fall in levels with Ga. Shallow forms may ionise in a larger cell, and are commonest in films with little Ga. We found no measured energy of H₂ in such a film, so that is unchecked. In crystalline ZnO, r²SCAN's harmonic H–H stretch was 1.4% under the one that measured lines imply."], "members": [{"member": "In:Ga:Zn = 1:0:0, cooled at 30 K/ps", "note": "Over 5 of 7 sites, with a standard error of about 0.03.", "r²SCAN": 0.16, "HSE06": 0.25, "DD-PBE0": 0.25, "HISS": 0.18, "HSE06, relaxed": 0.26}, {"member": "In:Ga:Zn = 3:1:0, cooled at 10 K/ps", "note": "Over 7 of 8 sites, with a standard error of about 0.03.", "r²SCAN": 0.24, "HSE06": 0.35, "DD-PBE0": 0.34, "HISS": 0.28, "HSE06, relaxed": 0.34}, {"member": "In:Ga:Zn = 2:1:0, cooled at 10 K/ps", "note": "Over 6 of 8 sites, with a standard error of about 0.05.", "r²SCAN": 0.27, "HSE06": 0.37, "DD-PBE0": 0.35, "HISS": 0.27, "HSE06, relaxed": 0.39}, {"member": "In:Ga:Zn = 1:1:0, cooled at 10 K/ps", "note": "Over 7 of 8 sites, with a standard error of about 0.07.", "r²SCAN": 0.19, "HSE06": 0.29, "DD-PBE0": 0.28, "HISS": 0.23, "HSE06, relaxed": 0.3}, {"member": "In:Ga:Zn = 1:2:0, cooled at 10 K/ps", "note": "Over 8 of 8 sites, with a standard error of about 0.04.", "r²SCAN": 0.24, "HSE06": 0.35, "DD-PBE0": 0.33, "HISS": 0.27, "HSE06, relaxed": 0.35}, {"member": "In:Ga:Zn = 1:5:0, cooled at 10 K/ps", "note": "Over 7 of 8 sites, with a standard error of about 0.03.", "r²SCAN": 0.16, "HSE06": 0.26, "DD-PBE0": 0.25, "HISS": 0.21, "HSE06, relaxed": 0.27}, {"member": "In:Ga:Zn = 0:1:0, cooled at 10 K/ps", "note": "Over 8 of 8 sites, with a standard error of about 0.05.", "r²SCAN": 0.12, "HSE06": 0.22, "DD-PBE0": 0.2, "HISS": 0.17, "HSE06, relaxed": 0.22}], "agreement": {"margin": 0.1, "all methods": {"on_each_member's_sign": {"agree": 7, "disagree": 0}, "on_each_pair's_order": {"agree": 1, "disagree": 0, "too_close_to_tell": 20}}, "HSE06 against r²SCAN": {"on_each_member's_sign": {"agree": 7, "disagree": 0}, "on_each_pair's_order": {"agree": 5, "disagree": 0, "too_close_to_tell": 16}, "mean_difference": 0.101, "mean_absolute_difference_as_percent_of_the_mean_size": 51.4, "mean_absolute_difference_in_changes_between_members_as_percent_of_their_mean_size": null}, "DD-PBE0 against r²SCAN": {"on_each_member's_sign": {"agree": 7, "disagree": 0}, "on_each_pair's_order": {"agree": 3, "disagree": 0, "too_close_to_tell": 18}, "mean_difference": 0.0886, "mean_absolute_difference_as_percent_of_the_mean_size": 44.9, "mean_absolute_difference_in_changes_between_members_as_percent_of_their_mean_size": null}, "HISS against r²SCAN": {"on_each_member's_sign": {"agree": 7, "disagree": 0}, "on_each_pair's_order": {"agree": 1, "disagree": 0, "too_close_to_tell": 20}, "mean_difference": 0.0329, "mean_absolute_difference_as_percent_of_the_mean_size": 16.7, "mean_absolute_difference_in_changes_between_members_as_percent_of_their_mean_size": null}, "HSE06, relaxed against r²SCAN": {"on_each_member's_sign": {"agree": 7, "disagree": 0}, "on_each_pair's_order": {"agree": 5, "disagree": 0, "too_close_to_tell": 16}, "mean_difference": 0.107, "mean_absolute_difference_as_percent_of_the_mean_size": 54.3, "mean_absolute_difference_in_changes_between_members_as_percent_of_their_mean_size": null}}}, {"quantity": "the mean over sites of the barrier of the lowest hop found at charge 0 (H₂ moves to another place), in eV", "methods_and_checks": ["Plane-wave PAW DFT, in periodic amorphous cells of about 72 metal atoms that a learned potential quenched and r²SCAN relaxed. r²SCAN found the structures, and the hybrids are single points there. DD-PBE0 has 1/ε∞ of exact exchange, and HISS is a double range-separated hybrid. \"HSE06, relaxed\" is no single point, but has each structure converged again in HSE06. At each charge DFT relaxed starting structures about the site, and for a full shell that stayed there a learned potential proposed more. The lowest form at the site was taken, which needn't be the lowest in the cell. Where hops were searched, it then settled, step by step, into any lower minimum that it reaches with its electrons kept, either over less than 0.2 eV or, if that minimum is no hop away, by a way no higher than its lowest hop. Values are for the settled form unless they say otherwise. Only intact H₂ was searched, and a split pair may lie lower. Its turning is treated as a harmonic vibration, which is crude in a wide void. A hop moves an O or H by over 1.5 Å to another site, or changes what an H is bonded to. It keeps any trapped electrons at every minimum and saddle on its way, and in r²SCAN has a barrier back of at least 0.15 eV. Its barrier is r²SCAN's highest saddle over the start, with no zero-point energy or correction for images. Where it has several, those within 0.1 eV of that one were tested too, and some lower ones, as where its prefactor is large. Its rate adds the waiting time over any of them that lengthens the wait by a quarter or more in some method. An untested one may still be the slowest. A rate is along that one way, and counts no time in any minimum but the start. A hop's end may fall further. A single hop may be undone, so these aren't the activation energies of diffusion. A hop is a site's lowest of its sort in r²SCAN, even where the defect would sooner ionise. A site has no value where none of that sort was converged, and may have none where its search suggests a lower one, so those that have one needn't be typical. Nor has it one in a method in which the hop is shallow, with a filled level at its start or a counted saddle over the conduction edge or within 0.3 eV of it. Two sites of a cell that give the same values, as where they lead to one form, count once. The methods share their sites, so they can agree on a difference that is only the sites' scatter, and the margin is only about one standard error of a difference. Against the RPA at the same structures, 36 barriers of defects with H were on average 12% lower in r²SCAN, and 7 to 8% in HSE06 and DD-PBE0, while HISS's scattered by 12%. For 24 of bare vacancies, the root mean square difference was 5% in HSE06 and DD-PBE0, 10% in r²SCAN and 14% in HISS. Converged again in cells eight times as large, in r²SCAN at the lower cutoff, 61 barriers moved by 0.10 eV (root mean square; 12% of their mean), and most where the defect rearranges the film widely. Nine more had saddles whose filled level lay over r²SCAN's conduction edge or within 0.3 eV of it, and at least four of those ionised. Even with their electrons kept at the defect, the nine fell by 25% on average (17% in HSE06 at those structures), and two by over 75%. We found no measured barrier or rate that is known to be this defect's, so these values are unchecked. Models of films' anneals and transistors' drift that were built on like calculations have missed their tests against measurements."], "members": [{"member": "In:Ga:Zn = 1:0:0, cooled at 30 K/ps", "note": "Over 4 of 7 sites, with a standard error of about 0.18.", "r²SCAN": 0.69, "HSE06": 0.68, "DD-PBE0": 0.68, "HISS": 0.7, "HSE06, relaxed": 0.68}, {"member": "In:Ga:Zn = 3:1:0, cooled at 10 K/ps", "note": "Over 7 of 8 sites, with a standard error of about 0.25.", "r²SCAN": 0.79, "HSE06": 0.75, "DD-PBE0": 0.75, "HISS": 0.74, "HSE06, relaxed": 0.76}, {"member": "In:Ga:Zn = 2:1:0, cooled at 10 K/ps", "note": "Over 6 of 8 sites, with a standard error of about 0.15.", "r²SCAN": 1.26, "HSE06": 1.19, "DD-PBE0": 1.19, "HISS": 1.17, "HSE06, relaxed": 1.19}, {"member": "In:Ga:Zn = 1:1:0, cooled at 10 K/ps", "note": "Over 7 of 8 sites, with a standard error of about 0.15.", "r²SCAN": 0.95, "HSE06": 0.93, "DD-PBE0": 0.93, "HISS": 0.96, "HSE06, relaxed": 0.93}, {"member": "In:Ga:Zn = 1:2:0, cooled at 10 K/ps", "note": "Over 7 of 8 sites, with a standard error of about 0.18.", "r²SCAN": 0.93, "HSE06": 0.91, "DD-PBE0": 0.91, "HISS": 0.91, "HSE06, relaxed": 0.91}, {"member": "In:Ga:Zn = 1:5:0, cooled at 10 K/ps", "note": "Over 7 of 8 sites, with a standard error of about 0.14.", "r²SCAN": 0.98, "HSE06": 0.96, "DD-PBE0": 0.96, "HISS": 0.97, "HSE06, relaxed": 0.96}, {"member": "In:Ga:Zn = 0:1:0, cooled at 10 K/ps", "note": "Over 8 of 8 sites, with a standard error of about 0.08.", "r²SCAN": 1.4, "HSE06": 1.38, "DD-PBE0": 1.38, "HISS": 1.4, "HSE06, relaxed": 1.39}], "agreement": {"margin": 0.35, "all methods": {"on_each_member's_sign": {"agree": 7, "disagree": 0}, "on_each_pair's_order": {"agree": 7, "disagree": 0, "too_close_to_tell": 14}}, "HSE06 against r²SCAN": {"on_each_member's_sign": {"agree": 7, "disagree": 0}, "on_each_pair's_order": {"agree": 7, "disagree": 0, "too_close_to_tell": 14}, "mean_difference": -0.0286, "mean_absolute_difference_as_percent_of_the_mean_size": 2.9, "mean_absolute_difference_in_changes_between_members_as_percent_of_their_mean_size": null}, "DD-PBE0 against r²SCAN": {"on_each_member's_sign": {"agree": 7, "disagree": 0}, "on_each_pair's_order": {"agree": 7, "disagree": 0, "too_close_to_tell": 14}, "mean_difference": -0.0286, "mean_absolute_difference_as_percent_of_the_mean_size": 2.9, "mean_absolute_difference_in_changes_between_members_as_percent_of_their_mean_size": null}, "HISS against r²SCAN": {"on_each_member's_sign": {"agree": 7, "disagree": 0}, "on_each_pair's_order": {"agree": 7, "disagree": 0, "too_close_to_tell": 14}, "mean_difference": -0.0214, "mean_absolute_difference_as_percent_of_the_mean_size": 2.7, "mean_absolute_difference_in_changes_between_members_as_percent_of_their_mean_size": null}, "HSE06, relaxed against r²SCAN": {"on_each_member's_sign": {"agree": 7, "disagree": 0}, "on_each_pair's_order": {"agree": 7, "disagree": 0, "too_close_to_tell": 14}, "mean_difference": -0.0257, "mean_absolute_difference_as_percent_of_the_mean_size": 2.6, "mean_absolute_difference_in_changes_between_members_as_percent_of_their_mean_size": null}}}, {"quantity": "the mean over sites of log10 of the rate per second of the lowest hop found at charge 0 (H₂ moves to another place), at 400 °C", "methods_and_checks": ["Plane-wave PAW DFT, in periodic amorphous cells of about 72 metal atoms that a learned potential quenched and r²SCAN relaxed. r²SCAN found the structures, and the hybrids are single points there. DD-PBE0 has 1/ε∞ of exact exchange, and HISS is a double range-separated hybrid. \"HSE06, relaxed\" is no single point, but has each structure converged again in HSE06. At each charge DFT relaxed starting structures about the site, and for a full shell that stayed there a learned potential proposed more. The lowest form at the site was taken, which needn't be the lowest in the cell. Where hops were searched, it then settled, step by step, into any lower minimum that it reaches with its electrons kept, either over less than 0.2 eV or, if that minimum is no hop away, by a way no higher than its lowest hop. Values are for the settled form unless they say otherwise. Only intact H₂ was searched, and a split pair may lie lower. Its turning is treated as a harmonic vibration, which is crude in a wide void. A hop moves an O or H by over 1.5 Å to another site, or changes what an H is bonded to. It keeps any trapped electrons at every minimum and saddle on its way, and in r²SCAN has a barrier back of at least 0.15 eV. Its barrier is r²SCAN's highest saddle over the start, with no zero-point energy or correction for images. Where it has several, those within 0.1 eV of that one were tested too, and some lower ones, as where its prefactor is large. Its rate adds the waiting time over any of them that lengthens the wait by a quarter or more in some method. An untested one may still be the slowest. A rate is along that one way, and counts no time in any minimum but the start. A hop's end may fall further. A single hop may be undone, so these aren't the activation energies of diffusion. A hop is a site's lowest of its sort in r²SCAN, even where the defect would sooner ionise. A site has no value where none of that sort was converged, and may have none where its search suggests a lower one, so those that have one needn't be typical. Nor has it one in a method in which the hop is shallow, with a filled level at its start or a counted saddle over the conduction edge or within 0.3 eV of it. Rates are from harmonic transition-state theory with quantum modes and no thermal expansion, times Skodje and Truhlar's tunnelling factor for a parabolic barrier. A prefactor is one saddle's rate divided by exp(−barrier/kT), so it includes the zero-point energy, which the barrier leaves out. Every method's rate has r²SCAN's prefactor, in which any other mode within 15 cm⁻¹ of zero counts as 15. Two sites of a cell that give the same values, as where they lead to one form, count once. The methods share their sites, so they can agree on a difference that is only the sites' scatter, and the margin is only about one standard error of a difference. Against the RPA at the same structures, 36 barriers of defects with H were on average 12% lower in r²SCAN, and 7 to 8% in HSE06 and DD-PBE0, while HISS's scattered by 12%. For 24 of bare vacancies, the root mean square difference was 5% in HSE06 and DD-PBE0, 10% in r²SCAN and 14% in HISS. Converged again in cells eight times as large, in r²SCAN at the lower cutoff, 61 barriers moved by 0.10 eV (root mean square; 12% of their mean), and most where the defect rearranges the film widely. Nine more had saddles whose filled level lay over r²SCAN's conduction edge or within 0.3 eV of it, and at least four of those ionised. Even with their electrons kept at the defect, the nine fell by 25% on average (17% in HSE06 at those structures), and two by over 75%. We found no measured barrier or rate that is known to be this defect's, so these values are unchecked. Models of films' anneals and transistors' drift that were built on like calculations have missed their tests against measurements."], "members": [{"member": "In:Ga:Zn = 1:0:0, cooled at 30 K/ps", "note": "Over 4 of 7 sites, with a standard error of about 1.32.", "r²SCAN": 7.2, "HSE06": 7.2, "DD-PBE0": 7.2, "HISS": 7.1, "HSE06, relaxed": 7.3}, {"member": "In:Ga:Zn = 3:1:0, cooled at 10 K/ps", "note": "Over 7 of 8 sites, with a standard error of about 1.91.", "r²SCAN": 6.5, "HSE06": 6.7, "DD-PBE0": 6.7, "HISS": 6.8, "HSE06, relaxed": 6.7}, {"member": "In:Ga:Zn = 2:1:0, cooled at 10 K/ps", "note": "Over 6 of 8 sites, with a standard error of about 1.08.", "r²SCAN": 2.7, "HSE06": 3.2, "DD-PBE0": 3.2, "HISS": 3.3, "HSE06, relaxed": 3.2}, {"member": "In:Ga:Zn = 1:1:0, cooled at 10 K/ps", "note": "Over 6 of 8 sites, with a standard error of about 1.45.", "r²SCAN": 4.9, "HSE06": 5.1, "DD-PBE0": 5.1, "HISS": 5.0, "HSE06, relaxed": 5.1}, {"member": "In:Ga:Zn = 1:2:0, cooled at 10 K/ps", "note": "Over 7 of 8 sites, with a standard error of about 1.57.", "r²SCAN": 5.1, "HSE06": 5.3, "DD-PBE0": 5.3, "HISS": 5.3, "HSE06, relaxed": 5.3}, {"member": "In:Ga:Zn = 1:5:0, cooled at 10 K/ps", "note": "Over 7 of 8 sites, with a standard error of about 1.11.", "r²SCAN": 4.6, "HSE06": 4.8, "DD-PBE0": 4.8, "HISS": 4.7, "HSE06, relaxed": 4.7}, {"member": "In:Ga:Zn = 0:1:0, cooled at 10 K/ps", "note": "Over 8 of 8 sites, with a standard error of about 0.81.", "r²SCAN": 0.9, "HSE06": 1.1, "DD-PBE0": 1.1, "HISS": 0.9, "HSE06, relaxed": 1.0}], "agreement": {"margin": 2.7, "all methods": {"on_each_member's_sign": {"agree": 5, "disagree": 0, "too_close_to_tell": 2}, "on_each_pair's_order": {"agree": 7, "disagree": 0, "too_close_to_tell": 14}}, "HSE06 against r²SCAN": {"on_each_member's_sign": {"agree": 5, "disagree": 0, "too_close_to_tell": 2}, "on_each_pair's_order": {"agree": 7, "disagree": 0, "too_close_to_tell": 14}, "mean_difference": 0.214, "mean_absolute_difference_as_percent_of_the_mean_size": 4.7, "mean_absolute_difference_in_changes_between_members_as_percent_of_their_mean_size": null}, "DD-PBE0 against r²SCAN": {"on_each_member's_sign": {"agree": 5, "disagree": 0, "too_close_to_tell": 2}, "on_each_pair's_order": {"agree": 7, "disagree": 0, "too_close_to_tell": 14}, "mean_difference": 0.214, "mean_absolute_difference_as_percent_of_the_mean_size": 4.7, "mean_absolute_difference_in_changes_between_members_as_percent_of_their_mean_size": null}, "HISS against r²SCAN": {"on_each_member's_sign": {"agree": 5, "disagree": 0, "too_close_to_tell": 2}, "on_each_pair's_order": {"agree": 7, "disagree": 0, "too_close_to_tell": 14}, "mean_difference": 0.171, "mean_absolute_difference_as_percent_of_the_mean_size": 4.4, "mean_absolute_difference_in_changes_between_members_as_percent_of_their_mean_size": null}, "HSE06, relaxed against r²SCAN": {"on_each_member's_sign": {"agree": 5, "disagree": 0, "too_close_to_tell": 2}, "on_each_pair's_order": {"agree": 7, "disagree": 0, "too_close_to_tell": 14}, "mean_difference": 0.2, "mean_absolute_difference_as_percent_of_the_mean_size": 4.4, "mean_absolute_difference_in_changes_between_members_as_percent_of_their_mean_size": null}}}, {"quantity": "the mean over sites of the barrier of the lowest hop found at charge 0 (from H₂ to one H on metal and a hydroxyl), in eV", "methods_and_checks": ["Plane-wave PAW DFT, in periodic amorphous cells of about 72 metal atoms that a learned potential quenched and r²SCAN relaxed. r²SCAN found the structures, and the hybrids are single points there. DD-PBE0 has 1/ε∞ of exact exchange, and HISS is a double range-separated hybrid. \"HSE06, relaxed\" is no single point, but has each structure converged again in HSE06. At each charge DFT relaxed starting structures about the site, and for a full shell that stayed there a learned potential proposed more. The lowest form at the site was taken, which needn't be the lowest in the cell. Where hops were searched, it then settled, step by step, into any lower minimum that it reaches with its electrons kept, either over less than 0.2 eV or, if that minimum is no hop away, by a way no higher than its lowest hop. Values are for the settled form unless they say otherwise. Only intact H₂ was searched, and a split pair may lie lower. Its turning is treated as a harmonic vibration, which is crude in a wide void. A hop moves an O or H by over 1.5 Å to another site, or changes what an H is bonded to. It keeps any trapped electrons at every minimum and saddle on its way, and in r²SCAN has a barrier back of at least 0.15 eV. Its barrier is r²SCAN's highest saddle over the start, with no zero-point energy or correction for images. Where it has several, those within 0.1 eV of that one were tested too, and some lower ones, as where its prefactor is large. Its rate adds the waiting time over any of them that lengthens the wait by a quarter or more in some method. An untested one may still be the slowest. A rate is along that one way, and counts no time in any minimum but the start. A hop's end may fall further. A single hop may be undone, so these aren't the activation energies of diffusion. A hop is a site's lowest of its sort in r²SCAN, even where the defect would sooner ionise. A site has no value where none of that sort was converged, and may have none where its search suggests a lower one, so those that have one needn't be typical. Nor has it one in a method in which the hop is shallow, with a filled level at its start or a counted saddle over the conduction edge or within 0.3 eV of it. Two sites of a cell that give the same values, as where they lead to one form, count once. The methods share their sites, so they can agree on a difference that is only the sites' scatter, and the margin is only about one standard error of a difference. Against the RPA at the same structures, 36 barriers of defects with H were on average 12% lower in r²SCAN, and 7 to 8% in HSE06 and DD-PBE0, while HISS's scattered by 12%. For 24 of bare vacancies, the root mean square difference was 5% in HSE06 and DD-PBE0, 10% in r²SCAN and 14% in HISS. Converged again in cells eight times as large, in r²SCAN at the lower cutoff, 61 barriers moved by 0.10 eV (root mean square; 12% of their mean), and most where the defect rearranges the film widely. Nine more had saddles whose filled level lay over r²SCAN's conduction edge or within 0.3 eV of it, and at least four of those ionised. Even with their electrons kept at the defect, the nine fell by 25% on average (17% in HSE06 at those structures), and two by over 75%. We found no measured barrier or rate that is known to be this defect's, so these values are unchecked. Models of films' anneals and transistors' drift that were built on like calculations have missed their tests against measurements."], "members": [{"member": "In:Ga:Zn = 1:0:0, cooled at 30 K/ps", "note": "Over 5 of 7 sites, with a standard error of about 0.02.", "r²SCAN": 0.36, "HSE06": 0.38, "DD-PBE0": 0.39, "HISS": 0.49, "HSE06, relaxed": 0.39}, {"member": "In:Ga:Zn = 3:1:0, cooled at 10 K/ps", "note": "Over 7 of 8 sites, with a standard error of about 0.06.", "r²SCAN": 0.59, "HSE06": 0.61, "DD-PBE0": 0.62, "HISS": 0.73, "HSE06, relaxed": 0.62}, {"member": "In:Ga:Zn = 2:1:0, cooled at 10 K/ps", "note": "Over 6 of 8 sites, with a standard error of about 0.10.", "r²SCAN": 0.71, "HSE06": 0.71, "DD-PBE0": 0.73, "HISS": 0.83, "HSE06, relaxed": 0.72}, {"member": "In:Ga:Zn = 1:1:0, cooled at 10 K/ps", "note": "Over 7 of 8 sites, with a standard error of about 0.05.", "HSE06": 0.53, "DD-PBE0": 0.54, "HSE06, relaxed": 0.53}, {"member": "In:Ga:Zn = 1:2:0, cooled at 10 K/ps", "note": "Over 8 of 8 sites, with a standard error of about 0.07.", "r²SCAN": 0.69, "HSE06": 0.71, "DD-PBE0": 0.73, "HISS": 0.82, "HSE06, relaxed": 0.71}, {"member": "In:Ga:Zn = 1:5:0, cooled at 10 K/ps", "note": "Over 7 of 8 sites, with a standard error of about 0.09.", "r²SCAN": 0.81, "HSE06": 0.84, "DD-PBE0": 0.88, "HISS": 0.98, "HSE06, relaxed": 0.85}, {"member": "In:Ga:Zn = 0:1:0, cooled at 10 K/ps", "note": "Over 8 of 8 sites, with a standard error of about 0.12.", "r²SCAN": 0.89, "HSE06": 0.89, "DD-PBE0": 0.91, "HISS": 0.97, "HSE06, relaxed": 0.9}]}, {"quantity": "the mean over sites of log10 of the rate per second of the lowest hop found at charge 0 (from H₂ to one H on metal and a hydroxyl), at 400 °C", "methods_and_checks": ["Plane-wave PAW DFT, in periodic amorphous cells of about 72 metal atoms that a learned potential quenched and r²SCAN relaxed. r²SCAN found the structures, and the hybrids are single points there. DD-PBE0 has 1/ε∞ of exact exchange, and HISS is a double range-separated hybrid. \"HSE06, relaxed\" is no single point, but has each structure converged again in HSE06. At each charge DFT relaxed starting structures about the site, and for a full shell that stayed there a learned potential proposed more. The lowest form at the site was taken, which needn't be the lowest in the cell. Where hops were searched, it then settled, step by step, into any lower minimum that it reaches with its electrons kept, either over less than 0.2 eV or, if that minimum is no hop away, by a way no higher than its lowest hop. Values are for the settled form unless they say otherwise. Only intact H₂ was searched, and a split pair may lie lower. Its turning is treated as a harmonic vibration, which is crude in a wide void. A hop moves an O or H by over 1.5 Å to another site, or changes what an H is bonded to. It keeps any trapped electrons at every minimum and saddle on its way, and in r²SCAN has a barrier back of at least 0.15 eV. Its barrier is r²SCAN's highest saddle over the start, with no zero-point energy or correction for images. Where it has several, those within 0.1 eV of that one were tested too, and some lower ones, as where its prefactor is large. Its rate adds the waiting time over any of them that lengthens the wait by a quarter or more in some method. An untested one may still be the slowest. A rate is along that one way, and counts no time in any minimum but the start. A hop's end may fall further. A single hop may be undone, so these aren't the activation energies of diffusion. A hop is a site's lowest of its sort in r²SCAN, even where the defect would sooner ionise. A site has no value where none of that sort was converged, and may have none where its search suggests a lower one, so those that have one needn't be typical. Nor has it one in a method in which the hop is shallow, with a filled level at its start or a counted saddle over the conduction edge or within 0.3 eV of it. Rates are from harmonic transition-state theory with quantum modes and no thermal expansion, times Skodje and Truhlar's tunnelling factor for a parabolic barrier. A prefactor is one saddle's rate divided by exp(−barrier/kT), so it includes the zero-point energy, which the barrier leaves out. Every method's rate has r²SCAN's prefactor, in which any other mode within 15 cm⁻¹ of zero counts as 15. Two sites of a cell that give the same values, as where they lead to one form, count once. The methods share their sites, so they can agree on a difference that is only the sites' scatter, and the margin is only about one standard error of a difference. Against the RPA at the same structures, 36 barriers of defects with H were on average 12% lower in r²SCAN, and 7 to 8% in HSE06 and DD-PBE0, while HISS's scattered by 12%. For 24 of bare vacancies, the root mean square difference was 5% in HSE06 and DD-PBE0, 10% in r²SCAN and 14% in HISS. Converged again in cells eight times as large, in r²SCAN at the lower cutoff, 61 barriers moved by 0.10 eV (root mean square; 12% of their mean), and most where the defect rearranges the film widely. Nine more had saddles whose filled level lay over r²SCAN's conduction edge or within 0.3 eV of it, and at least four of those ionised. Even with their electrons kept at the defect, the nine fell by 25% on average (17% in HSE06 at those structures), and two by over 75%. We found no measured barrier or rate that is known to be this defect's, so these values are unchecked. Models of films' anneals and transistors' drift that were built on like calculations have missed their tests against measurements."], "members": [{"member": "In:Ga:Zn = 1:0:0, cooled at 30 K/ps", "note": "Over 5 of 7 sites, with a standard error of about 0.13.", "r²SCAN": 9.9, "HSE06": 9.8, "DD-PBE0": 9.7, "HISS": 9.0, "HSE06, relaxed": 9.7}, {"member": "In:Ga:Zn = 3:1:0, cooled at 10 K/ps", "note": "Over 7 of 8 sites, with a standard error of about 0.38.", "r²SCAN": 8.8, "HSE06": 8.6, "DD-PBE0": 8.5, "HISS": 7.7, "HSE06, relaxed": 8.5}, {"member": "In:Ga:Zn = 2:1:0, cooled at 10 K/ps", "note": "Over 6 of 8 sites, with a standard error of about 0.68.", "r²SCAN": 7.6, "HSE06": 7.6, "DD-PBE0": 7.5, "HISS": 6.8, "HSE06, relaxed": 7.6}, {"member": "In:Ga:Zn = 1:1:0, cooled at 10 K/ps", "note": "Over 7 of 8 sites, with a standard error of about 0.23.", "r²SCAN": 7.8, "HSE06": 8.0, "DD-PBE0": 8.0, "HISS": 7.5, "HSE06, relaxed": 8.0}, {"member": "In:Ga:Zn = 1:2:0, cooled at 10 K/ps", "note": "Over 8 of 8 sites, with a standard error of about 0.53.", "r²SCAN": 7.6, "HSE06": 7.4, "DD-PBE0": 7.2, "HISS": 6.5, "HSE06, relaxed": 7.4}, {"member": "In:Ga:Zn = 1:5:0, cooled at 10 K/ps", "note": "Over 7 of 8 sites, with a standard error of about 0.54.", "r²SCAN": 6.6, "HSE06": 6.4, "DD-PBE0": 6.1, "HISS": 5.3, "HSE06, relaxed": 6.3}, {"member": "In:Ga:Zn = 0:1:0, cooled at 10 K/ps", "note": "Over 8 of 8 sites, with a standard error of about 0.88.", "r²SCAN": 5.5, "HSE06": 5.5, "DD-PBE0": 5.3, "HISS": 4.9, "HSE06, relaxed": 5.4}], "agreement": {"margin": 1.24, "all methods": {"on_each_member's_sign": {"agree": 7, "disagree": 0}, "on_each_pair's_order": {"agree": 10, "disagree": 0, "too_close_to_tell": 11}}, "HSE06 against r²SCAN": {"on_each_member's_sign": {"agree": 7, "disagree": 0}, "on_each_pair's_order": {"agree": 10, "disagree": 0, "too_close_to_tell": 11}, "mean_difference": -0.0714, "mean_absolute_difference_as_percent_of_the_mean_size": 1.7, "mean_absolute_difference_in_changes_between_members_as_percent_of_their_mean_size": 10.1}, "DD-PBE0 against r²SCAN": {"on_each_member's_sign": {"agree": 7, "disagree": 0}, "on_each_pair's_order": {"agree": 10, "disagree": 0, "too_close_to_tell": 11}, "mean_difference": -0.214, "mean_absolute_difference_as_percent_of_the_mean_size": 3.5, "mean_absolute_difference_in_changes_between_members_as_percent_of_their_mean_size": 15.7}, "HISS against r²SCAN": {"on_each_member's_sign": {"agree": 7, "disagree": 0}, "on_each_pair's_order": {"agree": 10, "disagree": 0, "too_close_to_tell": 11}, "mean_difference": -0.871, "mean_absolute_difference_as_percent_of_the_mean_size": 11.3, "mean_absolute_difference_in_changes_between_members_as_percent_of_their_mean_size": 24.2}, "HSE06, relaxed against r²SCAN": {"on_each_member's_sign": {"agree": 7, "disagree": 0}, "on_each_pair's_order": {"agree": 10, "disagree": 0, "too_close_to_tell": 11}, "mean_difference": -0.129, "mean_absolute_difference_as_percent_of_the_mean_size": 2.4, "mean_absolute_difference_in_changes_between_members_as_percent_of_their_mean_size": 12.4}}}]}